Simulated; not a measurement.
{"formula": "CaCu9Zn2", "space_group": "I4_1/amd", "property": "optical response and colour of a metal", "method": {"name": "r²SCAN", "program": "dft", "known_error": "In our tests on 21 metals, its reflectance near 633 nm missed the measured one by 4 percentage points in the median, but by 19 to 28 in copper, TiN and AuAl₂, and in an earlier test by 38 in VN."}, "notes": ["The spectrum is that of independent particles, without local fields or spin–orbit coupling. The free electrons' damping isn't calculated, but taken as 0.1 eV. The transitions between bands are smeared by 0.1 eV, and their lifetimes, which would smooth peaks and dips, are left out.", "A reflectance is a flat surface's at normal incidence, and the colour is that of its mirror reflection in daylight. They and ε are means over polarisations. The film is free-standing and has that mean ε, and the sunlight is AM1.5G. The sphere is far smaller than the wavelength, and a value for a range is a mean over photon energy.", "r²SCAN puts the filled d bands of Cu too high, so any transitions from them begin too low, in a true metal by some tenths of an eV.", "The lowest plasmon is taken as the first energy at which ε₁ rises through zero with an ε₂ under 2, or under 5 if that zero is sharp. The strongest peak of energy loss can lie far higher. Over 8 eV ε₁ often grazes zero, so the plasmon can be many eV wide, and another zero could have counted. Its energy hasn't been tested against measurement."], "structure": {"origin_choice": 2, "cell": {"a": 10.005, "c": 6.522}, "sites": [["Ca", "4a", 0, 0.75, 0.125], ["Cu", "4b", 0, 0.25, 0.375], ["Cu", "32i", 0.1231, 0.0421, 0.1816], ["Zn", "8d", 0, 0, 0.5]], "relaxed_in": "r²SCAN", "starting_structure": "a calculated one from the Alexandria database"}, "values": {"unscreened_plasma_energy_of_free_electrons_eV": 4.85, "least_unscreened_plasma_energy_over_polarisations_eV": 4.46, "polarisation_of_plasmon_and_onset": "along c", "lowest_plasmon_eV": 11.3, "interband_onset_eV": null, "reflectance_percent": {"450 nm": 60, "550 nm": 69, "633 nm": 84, "650 nm": 85}, "permittivity_at_633_nm": {"ε1": -16, "ε2": 6.6}, "interband_ε2": {"0.5 eV": 193, "0.75 eV": 69, "1 eV": 39, "1.25 eV": 22, "1.5 eV": 13, "2 eV": 6.2, "3 eV": 8.0, "5 eV": 4.1}, "plasmonic_quality_−ε1/ε2_at_633_nm": 2.4, "colour_CIELAB": {"L*": 88, "a*": 6, "b*": 10, "C*": 11}, "sunlight_absorbed_by_an_opaque_piece_percent": 20, "daylight_through_a_10_nm_film_percent": 40, "width_of_hyperbolic_range_eV": 0.0, "absorption_of_a_small_sphere_in_water_um2_per_um3": {"400 to 700 nm": 23, "700 to 1350 nm": 1.6}, "mean_interband_ε2_from_800_to_2500_nm": 52}, "ground_state": {"method": "r²SCAN", "program": "dft", "energy_above_hull_meV_per_atom": 25, "magnetic_order": "none"}, "notes_on_the_results": {"notes": ["The free electrons' plasma energy is 4.85 eV (4.5 across c and 5.5 along c). The plasmon is given for light polarised along c, where the crystal conducts best. That polarisation's ε₁ first rises through zero at 7.72 eV, but with an ε₂ of 2.0 that is too damped to count as a plasmon. With such a loss a zero counts only if its width is under a fifth of its energy, and this one's width is 2.35 eV. The lowest zero that is sharp, or has little loss, is the plasmon at 11.30 eV.", "Up to 8 eV, the mean ε₂ of the transitions between bands has a local peak of 8.3 at 2.6 eV. For light polarised along c, the ε₂ of the transitions between bands is already over 1 at 0.3 eV, the lowest energy that is looked at, so no onset is given. A clear window, in which it stays under 1 just above the plasmon, is looked for only where the plasmon lies under 5 eV.", "At 633 nm, depending on the polarisation, it reflects 82% across c and 86% along c, a contrast of 4 points.", "The absorption of a small sphere of it in water has no strong, clear peak between 0.5 and 5 eV, but rises to 118 μm² per μm³ by 5 eV. The sphere's plasmon needs ε₁ near −3.5 and a small ε₂."]}, "run_times": {"this_property": ["r²SCAN single point with independent-particle optics (24 atoms, 180 k-points, 90-point k-mesh for the optics, 319 bands, k·p interpolation between the k-points): 6.8 min on 4 vCPUs (Intel Xeon)."]}}